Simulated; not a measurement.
{"formula": "Tc", "space_group": "P6_3/mmc", "property": "sound speeds, the Debye temperature, and rough estimates of the thermal conductivity", "method": {"name": "Christoffel's equation for sound, starting from the crystal as relaxed in revTPSS", "program": "VASP 6.6.1", "run_in": "revTPSS", "by_quantity": ["Debye temperature, longitudinal speed of sound, transverse speed of sound: revTPSS, from the elastic constants"], "in_general": "The elastic constants, from strained cells in the ground state's own method, give the speeds and the Debye temperature. Cahill's model gives the conductivity of a glass, and Slack's formula a rough one for the crystal, with no scattering calculated and the anharmonicity guessed from Poisson's ratio. In our test on 51 measured crystals, with r²SCAN's elastic constants, Slack's was typically off by a factor of 2.6, either way. The ground state's own program gives the stresses. Our own scripts fit the elastic constants to them, and apply the published formulas."}, "values": {"longitudinal_sound_speed_of_a_polycrystal_in_km/s": 6.75, "shear_sound_speed_of_a_polycrystal_in_km/s": 3.6, "Debye_mean_of_the_sound_speeds_in_km/s": 4.01, "highest_sound_speed_in_any_direction_in_km/s": 7.19, "lowest_sound_speed_in_any_direction_in_km/s": 3.46, "acoustic_impedance_of_a_polycrystal_in_MRayl": 78.0, "Debye_temperature_from_the_elastic_constants_in_K": 495, "least_lattice_thermal_conductivity_at_300_K_by_Cahill's_model_in_W/(m_K)": 1.11, "lattice_thermal_conductivity_at_300_K_by_Slack's_formula_in_W/(m_K)": null}, "structure": {"cell": {"a": 2.726, "c": 4.373}, "sites": [["Tc", "2c", "1/3", "2/3", 0.25]], "relaxed_in": "revTPSS", "starting_structure": "a measured one from the Crystallography Open Database"}, "notes_on_the_results": {"notes": ["Sound, from the elastic constants by VASP's revTPSS: in a polycrystal 6.75 km/s lengthwise and 3.60 in shear, from a bulk modulus of 327 GPa, a shear modulus of 150 GPa and a density of 11.55 g/cm³. Its acoustic impedance is 78.0 MRayl.", "The three waves' speeds in km/s are 6.79, 3.47 and 3.46 along a; 7.19, 3.46 and 3.46 along c. Over all directions they range from 3.46 to 7.19.", "Debye temperature: 495 K, from a mean speed of 4.01 km/s, which is over the single crystal's directions and weights the slowest waves most.", "Cahill's model gives 1.11 W/(m K) at 300 K for the conductivity that its lattice would have as a glass, which is roughly the least that it could have.", "In revTPSS it is a metal, whose electrons carry and scatter heat, so Slack's estimate is left out."]}, "run_times": {"this_calculation": ["The learned potential PET-OMat, finite-difference Hessian to precondition DFT's relaxation, 4 runs (2 atoms): 1 to 11 s each on 4 vCPUs (AMD EPYC), summing to 24 s.", "VASP, revTPSS relaxation in a fixed cell for the elastic constants, 2 runs (2 atoms, 17,100 k-points, 1 step): 55 to 72 s each on 16 vCPUs.", "VASP, revTPSS relaxation in a fixed cell for the elastic constants, 2 runs (2 atoms, 17,100 k-points): 18 min (8 steps) and 31 min (10 steps) on 32 vCPUs (AMD EPYC).", "Together these used 26 vCPU-hours."]}}